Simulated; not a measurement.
{"conductor": "W (bcc)", "boundary": "Σ55 (9-52)[11-2] symmetric tilt boundary", "disorientation_deg": 38.6, "series": ["The resistance of grain boundaries in W (bcc): symmetric tilt about [11-2]", "The resistance of the Σ55 (9-52)[11-2] symmetric tilt boundary in cubic conductors"], "method": "Landauer transmission at zero bias between two semi-infinite perfect crystals, from plane-wave PAW DFT in our DFT code, in r²SCAN, PBEsol, LAK (the meta-GGA of Lebeda, Aschebrock and Kümmel) and PBEsol+SOC (with spin–orbit coupling), all on one structure. The junction's potential comes from a slab of 162 atoms, with about 15 Å or more of each crystal, k-points that span 38 Å or more, a Gaussian smearing of 0.1 eV and no search for lower electronic states. Each crystal's potential comes from a bulk run of its own. The plane waves fade out smoothly around 330 eV in r²SCAN, 330 eV in PBEsol, 570 eV in LAK and 330 eV in PBEsol+SOC. The conductance per area, G, is averaged over the electrons' energies at 300 K, with the atoms at rest, and is summed over 611 inequivalent k-points in r²SCAN, which the program refined. With G₁ and G₂ the perfect crystals' ballistic conductances, the specific resistance is 1/G − (1/G₁ + 1/G₂)/2, a formula that takes the arriving electrons' directions to be randomised. 1 fΩ m² is 10⁻¹⁵ Ω m². In r²SCAN, PBEsol, LAK and PBEsol+SOC we left out the program's second self-consistent run, at 300 K and on refined k-points.", "structure_found_by": "The clean boundary is flat, ordered and at 0 K. 3,233 trials on interatomic potentials, ranked by the learned potential PET-MAD, proposed its forms. r²SCAN relaxed the best in a periodic bicrystal, whose boundaries are about 13 Å apart, and this is the lowest that ended soundly, or the simplest that ties with it. It was then set between two perfect crystals at r²SCAN's lattice, which were held at the offset of that bicrystal's grains, and r²SCAN relaxed the 19 Å between them again, in a slab with about 7 Å or more of each.", "tests": "On 15 ordered grain boundaries in 11 conductors, 25 Å of each crystal in the slab changed the resistance by at most 0.5%. Relaxing a region about 10 Å thicker around each of those boundaries changed its resistance by at most 2%. As a second code, SIESTA with TBtrans repeated 200 of our smaller ordered boundaries in PBEsol, on the same structures and by the same formula. Of those, 95 had a guest, and 183 were drawn at random. It gave no result on 2 more. Our DFT code's whole resistance differed from SIESTA's by a median 1.3%, and by at most 20%.", "lab_check": "This method missed its lab check. As a share of what measured polycrystals show for each boundary crossed, which is itself uncertain by up to twofold, the median resistance of clean coincidence boundaries was about 90% in Al, 20% in Cu and 20% in Ni. Against less certain measurements it was about 50% in Au and 80% in Mo. Aluminium's coherent twin resisted 9 times as much as in its one measurement, in each of two programs. Earlier studies by this method missed too, as real boundaries in bulk metals resisted more than the calculated ones.", "results": {"r²SCAN": {"specific_resistance_fOhm_m2": 1.61, "conductance_per_fOhm_m2": 0.3574, "perfect_crystal's_ballistic_conductance_per_fOhm_m2": 0.842, "percent_of_channels_reflected": 57.5, "program's_estimate_of_the_k_sum's_error_in_the_conductance_percent": 0.9}, "PBEsol": {"specific_resistance_fOhm_m2": 1.47, "conductance_per_fOhm_m2": 0.3915, "perfect_crystal's_ballistic_conductance_per_fOhm_m2": 0.925, "percent_of_channels_reflected": 57.7, "program's_estimate_of_the_k_sum's_error_in_the_conductance_percent": 0.8}, "LAK": {"specific_resistance_fOhm_m2": 1.86, "conductance_per_fOhm_m2": 0.3111, "perfect_crystal's_ballistic_conductance_per_fOhm_m2": 0.736, "percent_of_channels_reflected": 57.7, "program's_estimate_of_the_k_sum's_error_in_the_conductance_percent": 0.8}, "PBEsol+SOC": {"specific_resistance_fOhm_m2": 1.71, "conductance_per_fOhm_m2": 0.3357, "perfect_crystal's_ballistic_conductance_per_fOhm_m2": 0.785, "percent_of_channels_reflected": 57.3, "program's_estimate_of_the_k_sum's_error_in_the_conductance_percent": 0.9}}, "range_across_methods_as_percent_of_their_mean": 23.1, "resistivity_that_one_such_boundary_across_a_line_every_10_nm_would_add_uOhm_cm": {"r²SCAN": 16.1, "PBEsol": 14.7, "LAK": 18.6, "PBEsol+SOC": 17.1}, "copper_calculated_likewise": {"boundary": "Σ5 (210)[001] symmetric tilt boundary", "specific_resistance_fOhm_m2": {"r²SCAN": 0.142, "PBEsol": 0.14, "LAK": 0.146}, "this_boundary's_over_that": {"r²SCAN": 11, "PBEsol": 10, "LAK": 13}}, "the_boundary": {"about": "In r²SCAN, for the clean boundary in the periodic bicrystal. A bond joins atoms within 3.83 Å. An atom is disturbed if its neighbours lie, as a root mean square, over a tenth of the shortest bond from their places in either grain.", "lattice_constants_A": [3.169, 3.169, 3.169], "energy_J_m2": 2.901, "excess_volume_A3_per_A2": 0.34, "repeat's_area_A2": 52.7, "the_boundary's_plane_is": "a glide plane", "disturbed_atoms_per_nm2": 30.4, "net_bonds_missing_per_nm2": 15.2, "shortest_distances_A": {"bicrystal": {"W–W": 2.44}, "bulk": {"W–W": 2.74}}}, "its_electrons": {"method": "r²SCAN", "percent_reflected_at_0.15_eV_below_the_Fermi_level_at_it_and_0.15_eV_above": [58, 57, 57], "least_and_most_Bader_charge_e": {"between_the_crystals": {"W": [-0.17, 0.12]}, "in_the_lower_crystal": {"W": 0.01}}}, "structure": {"repeat_in_the_plane_A": [[7.7624, 0.0, 0.0], [-1.2937, 6.7844, 0.0]], "lower_crystal": {"fills_the_heights_below_A": 3.192, "vectors_A": [[-1.2937, 6.7844, 0.0], [-7.7624, 0.0, 0.0], [2.5875, 0.8635, 0.3022]], "atoms_A": [["W", 1.617, 1.696, 6.365]]}, "atoms_between_A": [["W", 4.203, 6.628, 3.34], ["W", 0.325, 0.708, 3.641], ["W", 2.915, 1.572, 3.944], ["W", 5.502, 2.435, 4.249], ["W", 0.329, 3.297, 4.546], ["W", 2.914, 4.159, 4.853], ["W", 5.501, 5.025, 5.155], ["W", 0.327, 5.887, 5.458], ["W", 2.913, 6.748, 5.755], ["W", 6.791, 0.83, 6.06], ["W", 1.623, 1.695, 6.359], ["W", 4.201, 2.557, 6.669], ["W", 6.786, 3.422, 6.964], ["W", 1.612, 4.284, 7.277], ["W", 4.198, 5.146, 7.572], ["W", -0.976, 6.005, 7.879], ["W", 2.904, 0.089, 8.173], ["W", 5.489, 0.948, 8.46], ["W", 0.346, 1.816, 8.752], ["W", 2.907, 2.679, 9.133], ["W", 5.476, 3.561, 9.381], ["W", 0.303, 4.396, 9.668], ["W", 2.911, 5.267, 9.967], ["W", 5.47, 6.112, 10.322], ["W", 1.603, 0.249, 10.606], ["W", 4.282, 1.071, 10.866], ["W", 6.886, 1.913, 10.994], ["W", 1.606, 2.764, 11.65], ["W", 4.091, 3.73, 11.921], ["W", 6.619, 4.558, 12.124], ["W", 1.52, 5.423, 12.171], ["W", 6.048, 2.031, 13.288], ["W", 3.385, 1.166, 13.335], ["W", 0.857, 0.337, 13.538], ["W", 4.84, 6.156, 13.809], ["W", 2.358, 5.305, 14.465], ["W", -0.246, 4.463, 14.593], ["W", 4.837, 3.641, 14.853], ["W", 2.236, 2.719, 15.137], ["W", -0.324, 1.875, 15.492], ["W", 4.831, 1.004, 15.791], ["W", 2.242, 0.169, 16.077], ["W", 6.142, 6.071, 16.326], ["W", 3.581, 5.209, 16.706], ["W", 0.961, 4.34, 16.999], ["W", 6.138, 3.481, 17.286], ["W", 3.552, 2.613, 17.58], ["W", 0.963, 1.753, 17.887], ["W", 6.14, 0.892, 18.182], ["W", 3.552, 0.03, 18.495], ["W", -0.327, 5.95, 18.789], ["W", 4.858, 5.087, 19.1], ["W", 2.263, 4.222, 19.399], ["W", -0.321, 3.356, 19.704], ["W", 4.855, 2.494, 20.001], ["W", 2.267, 1.633, 20.304], ["W", 7.442, 0.767, 20.605], ["W", 3.563, 6.689, 20.913], ["W", 0.974, 5.827, 21.209], ["W", 6.149, 4.964, 21.515], ["W", 3.559, 4.1, 21.818], ["W", 0.969, 3.236, 22.119]], "upper_crystal": {"fills_the_heights_above_A": 22.267, "vectors_A": [[1.2937, -6.7844, 0.0], [7.7624, 0.0, 0.0], [-2.5875, -0.8635, 0.3022]], "atoms_A": [["W", 4.852, 5.088, 19.094]]}}, "run_times": ["r²SCAN relaxation between two leads, in our DFT code (108 atoms): 197 s on 32 vCPUs (AMD EPYC 9755).", "r²SCAN transmission in our DFT code (162 atoms): 199 s on one H100.", "PBEsol transmission in our DFT code (162 atoms): 213 s on one H100.", "LAK transmission in our DFT code (162 atoms): 216 s on one H100.", "PBEsol+SOC transmission in our DFT code (162 atoms): 1,151 s on one H100."]}